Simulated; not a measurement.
{"formula": "LiCdRuF6", "space_group": "P-31c", "property": "refractive index and optical absorption", "method": {"name": "r²SCAN by independent particles, moved to HSE06's gap, without excitons, local fields, phonons or spin–orbit coupling", "program": "dft", "known_error": "We have no test on magnets, and in our tests on 54 other crystals with direct gaps over 1.2 eV, it missed the refractive index measured below the gap by 3% on average."}, "notes": ["The onsets share the error of HSE06's gap. In our one test on a magnet of a 4d or 5d metal HSE06's gap was about 2 eV wider than the measured one, and in 44 magnetic insulators of 3d metals it missed by 0.7 eV on average.", "The remaining notes are on the crystal's structure and ground state.", "r²SCAN can choose the wrong magnetic order, or give one to a crystal that really has none."], "caution": "Some of these results are doubtful; see the notes after them.", "structure": {"cell": {"a": 5.193, "c": 9.572}, "sites": [["Li", "2c", "1/3", "2/3", 0.25], ["Cd", "2b", 0, 0, 0], ["Ru", "2d", "2/3", "1/3", 0.25], ["F", "12i", 0.0021, 0.3506, 0.6367]], "relaxed_in": "r²SCAN", "starting_structure": "a calculated one from the Alexandria database"}, "values": {"refractive_index_at_long_wavelengths": 1.6, "electronic_permittivity": 2.56, "refractive_index_at_589_nm": 1.62, "refractive_index_at_589_nm_by_polarisation": {"across c": 1.63, "along c": 1.6}, "birefringence_at_long_wavelengths": 0.025, "birefringence_at_589_nm": 0.025, "abbe_number": 39, "onset_of_direct_absorption_at_1_per_μm_eV": 4.33, "onset_above_band_gap_eV": 1.55, "onset_of_direct_absorption_at_10_per_μm_eV": 6.93, "direct_absorption_at_589_nm_per_μm": 0, "efficiency_of_an_ideal_solar_cell_0.5_μm_thick_by_direct_absorption_percent": 1.8}, "ground_state": {"method": "r²SCAN", "program": "dft", "energy_above_hull_meV_per_atom": 30, "magnetic_order": "ferromagnetic", "kind_of_order_is_decided_in_this_method": false}, "notes_on_the_results": {"notes": ["Every transition is moved up by 1.90 eV, which makes the least direct gap 2.78 eV, as in HSE06. That is also its band gap.", "The transition across r²SCAN's least direct gap, at Γ, is forbidden or nearly so: its Kane energy 2|p|²/m is under 0.01 eV. No transition at that point up to 3.0 eV higher has a mean Kane energy of 1 eV.", "Direct absorption that is under 1 per μm, but can still matter in a thick piece, begins at the least direct gap of 2.78 eV.", "Some polarisation reaches 1 per μm at 2.87 eV, but from 2.96 to 4.32 eV none does, and only at 4.33 eV do they all. By axis, it is first reached at 4.33 eV across c and 2.87 eV along c. In between, the strongest absorption falls back to 0.00 per μm, at 3.23 eV.", "Up to 10 eV, the mean ε₂, smoothed by 0.1 eV, has peaks of 0.41 at 4.6 eV, 0.83 at 7.2 eV and 4.1 at 9.8 eV.", "Sunlight (AM1.5G) offers 3.3 mA/cm² above the band gap of 2.78 eV, of which a film 500 nm thick on a mirror, with no reflection at its front, absorbs 0.8. With only the radiative loss of a perfect absorber with that gap, a film's efficiency would be 1.8%. That is as uncertain as the absorption near the edge.", "The shift exceeds the gap that it corrects, so the strength of the absorption near the edge is uncertain. Where that absorption is strong, the index is uncertain too, even at long wavelengths. In a magnet one shift for all transitions is crude, and those within an ion's own shell, which colour many such crystals, are missing.", "A weaker band lies below the main absorption, and the onset at 1 per μm may be either's.", "The remaining notes are on the crystal's structure and ground state.", "The magnetic order is undecided, since the lowest states are too close to rank with confidence.", "Without a U, the gap in r²SCAN of a compound with moments on an open d shell can be several times too narrow.", "The ground state leaves out spin–orbit coupling, which is strong on Ru, and can change or remove the moments, and with them the order and any gap."]}, "run_times": {"this_property": ["HSE06 single point with band energies (18 atoms, 48 k-points, bands at 2 k-points, spin-polarised): 1.9 min on 16 vCPUs (Intel Xeon).", "r²SCAN single point with independent-particle optics (18 atoms, 196 k-points, 143 bands, k·p interpolation between the k-points, spin-polarised): 34 s on 16 vCPUs (Intel Xeon).", "r²SCAN single point with independent-particle optics (18 atoms, 196 k-points, 1 k-point for the optics, 33 empty bands, spin-polarised): 12 s on 16 vCPUs (AMD EPYC).", "Together these used 42 vCPU-minutes."]}}